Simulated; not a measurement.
{"step": "ZnCl* → Zn* + Cl*", "face": "W(110)", "about": "Part of a network of reactions for the thermal atomic layer deposition of W on itself. The slab was cut from the crystal at rev-vdW-DF2's lattice (a = 3.172 Å), and is 6.7 Å thick, with its lowest 50% of atoms held. In rev-vdW-DF2's tests of this slab with Cl, CO and an adatom, a finer k-mesh than the energies' moved an energy of adsorption by up to 0.04 eV (2.1%), a wider cell (where the site was the same) by 0.010 eV (0.5%), and more held layers by 0.02 eV (0.8%), where the percentages are of those energies' mean size.", "method": "Plane-wave PAW DFT in our DFT code. rev-vdW-DF2 made the structures and vibrations, from starts that learned potentials proposed, and r²SCAN+rVV10, optB88-vdW and RPBE are single points on those structures. optB88-vdW is close kin to rev-vdW-DF2, so their agreement shows little, and RPBE has no dispersion, so it binds large fragments too weakly. A star marks what is adsorbed. Each fragment is alone in its cell on a clean face, where a film that grows is crowded and rough. Energies are electronic, with no zero-point energy unless they say so. The slab is W64, with its lowest 32 atoms held, in a cell of 1.14 nm² by 22.5 Å, with a dipole correction. Its k-mesh is 3×3 for structures and 3×3 for energies, which are extrapolated from a Gaussian smearing of 0.2 eV. Each energy had a search for lower electronic states. rev-vdW-DF2's also tested for a magnet, and the other methods have spin only where it found one. Wavenumbers are with the slab held still, so by the reduced mass the stretch of a bond to one of its atoms is too low, by up to about half where that atom is much the lighter. Reactants and products are each at their lowest found, and apart, from runs that aren't among those timed here. Atoms count as bonded within 1.22 times the sum of their covalent radii plus 0.1 Å, and hollows of different stacking aren't told apart.", "search": "The learned potential PET-MAD began 18 scans and 40 guesses with the bonds half made, and refined the lowest, which it also tried at 24 other places. Another learned potential climbed from 32 copies of the lowest tops. DFT tried 4 of the lowest paths, and a lower one may exist. Moves between sites and conformers are taken to be faster than the step. One calculator jumped between all these structures, which is the likely cause of any warning on its trajectory's energy.", "known_errors": ["Against 15 barriers of small molecules on Ru, Rh, Ir and NiAl, derived from measurements (three are those of functionals that match molecular beams, one of them RPBE), the mean absolute error was 0.41 eV (46% of the mean size) in rev-vdW-DF2, 0.50 (55%) in r²SCAN+rVV10, 0.35 (39%) in optB88-vdW and 0.16 (18%) in RPBE. On average rev-vdW-DF2 put the 7 from the gas 0.56 eV (77%) too low, the 5 splittings on the surface 0.29 eV (31%) too low and the 3 recombinations 0.28 eV (22%) too high. In rev-vdW-DF2, 29 differences between them of over 0.2 eV (0.87 on average) were 58% off, and 86% had the right sign. So rev-vdW-DF2 missed our pass mark (0.2 eV and 25%, with differences under 50% off and 85% right in sign). RPBE met it. Trends between faces are barely tested. No measured case had a halogen, a precursor or a large ligand, or was on Mo or a silicide.", "In all 26 whole reactions that were checked against tabulated enthalpies (of metal halides, carbonyls and RuO₄), all four methods put the way from the gaseous precursor to the film too far uphill, by a mean 1.6 to 1.9 eV a molecule (47% to 57% of the mean size). Their spread doesn't show this error, and how it's shared among the steps is unknown.", "A random 162 steps were searched again on PET-MAD alone, about three times as hard and from another seed. In rev-vdW-DF2 its top was over 0.1 eV lower (about 14% of a typical barrier) in 24, and that much higher in 11. Only 10 of the lower ones were converged saddles that lead to the products, and those were at most 0.5 eV lower.", "As a test of the program alone, VASP made r²SCAN+rVV10 single points on the same structures for 1099 steps of smaller fragments without spin. Its barriers differed from our DFT code's by a mean 0.004 eV (0.6% of their mean size), and by at most 0.03."], "outcome": "The top is a saddle that was converged on DFT's forces, with a negative curvature along its mode. DFT relaxations from its two sides gave the structures before and after it. Those could stop at 0.05 eV/Å, so either may be a shelf and no true minimum. The saddle's mode hardly changes the reacting Zn–Cl distance, so it's mainly another motion, such as a turn, a slide or an approach to the slab.", "top_above_the_reactants_eV": {"rev-vdW-DF2": 0.02, "r²SCAN+rVV10": 0.02, "optB88-vdW": 0.02, "RPBE": 0.04, "range": "0.02 eV, of values near zero (0.00 eV without RPBE)"}, "reaction_energy_eV": {"rev-vdW-DF2": -0.53, "r²SCAN+rVV10": -0.59, "optB88-vdW": -0.46, "RPBE": -0.43, "range": "0.16 eV, 32% of their mean size (0.13 eV without RPBE)", "signs": "agree"}, "rates": {"about": "By transition-state theory, at kT/h over the highest in free energy of the top and the two sides, with no tunnelling, diffusion or count of equivalent paths. Where two fragments meet, a constant is per site, and is to be multiplied by both coverages. The adsorbate's atoms vibrate harmonically on a rigid slab, with imaginary modes and those under 50 cm⁻¹ raised to that, which understates the entropy of what is loosely bound.", "°C": [200, 300, 400], "forward": {"rev-vdW-DF2_zero_point_change_to_the_top_eV": 0.0, "rev-vdW-DF2_prefactor_over_the_top_at_300_°C_per_s": "1.4e+12", "log10_rate_constant_per_s": {"rev-vdW-DF2": [12.0, 12.0, 12.1], "r²SCAN+rVV10": [12.0, 12.0, 12.0], "optB88-vdW": [11.9, 12.0, 12.0], "RPBE": [11.8, 11.8, 11.9], "range": [0.2, 0.2, 0.2], "range_without_RPBE": [0.1, 0.0, 0.1]}}, "backward": {"rev-vdW-DF2_zero_point_change_to_the_top_eV": -0.01, "rev-vdW-DF2_prefactor_over_the_top_at_300_°C_per_s": "4.0e+12", "log10_rate_constant_per_s": {"rev-vdW-DF2": [6.9, 7.9, 8.6], "r²SCAN+rVV10": [6.2, 7.3, 8.1], "optB88-vdW": [7.5, 8.4, 9.1], "RPBE": [7.7, 8.6, 9.2], "range": [1.5, 1.3, 1.1], "range_without_RPBE": [1.3, 1.1, 1.0]}}}, "in_rev-vdW-DF2": {"apart": {"ZnCl*": "Zn to 3 W; Cl to 1 W", "Zn*": "Zn to 4 W", "Cl*": "Cl to 3 W"}, "along_the_path": {"before": {"eV_against_the_top_on_the_structures_mesh": -0.02, "parting_Zn1–Cl2_Å": 2.42, "bonded": "Zn to 3 W; Cl to 1 W"}, "top": {"eV_against_the_top_on_the_structures_mesh": 0.0, "parting_Zn1–Cl2_Å": 2.44, "bonded": "Zn to 3 W; Cl to 1 W"}, "after": {"eV_against_the_top_on_the_structures_mesh": -0.53, "parting_Zn1–Cl2_Å": 4.8, "bonded": "Zn to 4 W; Cl to 3 W"}}, "at_the_top": {"bonds_to_the_slab_Å": {"Zn1–W(s)": [2.62, 2.76, 2.82], "Cl2–W(s)": [2.52]}, "own_bonds_Å": {"Zn1–Cl2": 2.44}, "bader_charge_e": -0.42, "bader_charges_e": {"Zn1": 0.16, "Cl2": -0.58}, "work_function_eV": {"clean": 5.02, "with_it": 4.81}, "d_band_centre_of_the_bonded_atoms_when_clean_eV": 0.0, "largest_move_of_a_slab_atom_Å": 0.1, "wavenumbers_cm-1": "36i 63 75 133 169 225", "structure_Å": "Zn1 0.00 0.00 2.12; Cl2 2.23 -0.90 2.51; W(s) -0.36 -1.69 -0.04; W(s) -1.26 0.97 0.04; W(s) 1.53 1.01 -0.01; W(s) 2.43 -1.63 0.10"}}, "run_times": ["a search for a fragment's poses with the learned potential PET-MAD (66 atoms): 94 s on 16 vCPUs (AMD EPYC).", "a search for a step's saddles with the learned potential PET-MAD (66 atoms): 322 s on 16 vCPUs (AMD EPYC).", "rev-vdW-DF2 search for a saddle and its ends in our DFT code, with the learned potential PET-MAD choosing the steps, 2 runs (66 atoms): 1,025 to 3,017 s each on 16 vCPUs (Intel Xeon).", "rev-vdW-DF2 relaxation of a slab in our DFT code (64 atoms): 78 s on 16 vCPUs (Intel Xeon).", "rev-vdW-DF2 single point on a slab in our DFT code, with a search for lower electronic states, 3 runs (64 to 66 atoms): 35 to 341 s each on 16 vCPUs (AMD EPYC).", "r²SCAN+rVV10 single point on a slab in our DFT code, with a search for lower electronic states, 2 runs (64 to 66 atoms): 123 to 196 s each on 16 vCPUs (Intel Xeon).", "optB88-vdW single point on a slab in our DFT code, with a search for lower electronic states, 2 runs (64 to 66 atoms): 59 to 75 s each on 16 vCPUs (AMD EPYC, Intel Xeon).", "RPBE single point on a slab in our DFT code, with a search for lower electronic states, 2 runs (64 to 66 atoms): 36 to 49 s each on 16 vCPUs (AMD EPYC).", "searches for saddles and their ends with a learned potential, and not DFT (66 atoms): 15 s on one shared H100.", "rev-vdW-DF2 force constants of an adsorbate by finite differences in our DFT code (66 atoms): 408 s on 16 vCPUs (Intel Xeon)."]}